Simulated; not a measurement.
{"formula": "BiTiSbO6", "space_group": "P312", "property": "piezoelectric response", "method": {"name": "r²SCAN, from the Berry phases and stresses of strained cells, the Born charges and the vibrations at Γ, at 0 K", "program": "dft", "known_error": "In our tests of r²SCAN on three crystals like wurtzite, d₃₃ was 2 to 20% from the measured one, and a soft crystal's coefficients, or those whose electrons' and atoms' parts largely cancel, can be much further off."}, "notes": ["The coefficients are the independent ones of one domain, in Voigt's notation, with x along a and y in the plane of a and b. e is for a held strain, and d for a free crystal. Both change sign in the inverted crystal.", "The values leave out spin–orbit coupling.", "The remaining notes are on the crystal's structure and ground state.", "With spin–orbit coupling a gap in r²SCAN is usually too narrow, so it needn't be nearer the real one than the gap without."], "structure": {"cell": {"a": 5.231, "c": 4.961}, "sites": [["Bi", "1a", 0, 0, 0], ["Ti", "1d", "1/3", "2/3", 0.5], ["Sb", "1f", "2/3", "1/3", 0.5], ["O", "6l", 0.0022, 0.3715, 0.2825]], "relaxed_in": "r²SCAN", "starting_structure": "a calculated one, made by putting other elements into a structure from the Materials Project or the Crystallography Open Database and relaxing it with the learned potential PET-OMat"}, "values": {"largest_longitudinal_e_C_per_m2": 0.37, "largest_longitudinal_d_pC_per_N": 4.5, "largest_shear_d_pC_per_N": 13.6, "size_of_hydrostatic_d_pC_per_N": 0.0, "largest_longitudinal_g_mV_m_per_N": 12.6, "largest_thickness_coupling_k2_percent": 0.1, "largest_shear_thickness_coupling_k2_percent": 0.7, "largest_clamped_film_e31f_C_per_m2": 1.04, "largest_harvesting_figure_GPa": 3.1, "e_C_per_m2": {"e14": -0.64, "e22": 0.37}, "d_pC_per_N": {"d14": -12.1, "d22": 4.5}, "elastic_constants_GPa": {"C11": 283, "C12": 134, "C13": 100, "C33": 172, "C44": 71.8, "C15": 25.1}}, "ground_state": {"method": "r²SCAN", "program": "dft", "energy_above_hull_meV_per_atom": 27, "magnetic_order": "none"}, "notes_on_the_results": {"notes": ["The longitudinal e is largest in size along the lattice's [1 −1 0], at +0.37 C/m². Of that, −0.02 comes from the electrons with the atoms held, and +0.39 from the atoms' shifts, to which the vibration at 346 cm⁻¹ (62% Ti and 29% O, by kinetic energy) gives +0.39.", "A plate's most nearly longitudinal thickness vibration has a coupling k² of up to 0.1%, with the plate's normal along the lattice's [1 −1 0]. Along it, the stiffness against stretching is 283 GPa. A shear thickness vibration's k² is up to 0.7%, with the normal along (x, y, z) = (0.99, 0.00, 0.13). Its motion is along (x, y, z) = (0.00, 1.00, 0.00), with an e of 0.45 C/m² in size and a stiffness at zero field of 67.7 GPa.", "In a film that its substrate holds in the plane, the transverse coefficient e₃₁,f, which is the charge on its faces for a stretch in the plane, is up to 1.04 C/m² in size, with the film's normal along the lattice's [1 −1 0]. With that normal, e₃₁,f is −1.04 C/m² for a stretch along (x, y, z) = (0.40, 0.70, 0.60), against +0.37 for one across that. Of the −1.04, −0.08 comes from the electrons with the atoms held, and −0.96 from the atoms' shifts, which follow the vibration at 506 cm⁻¹ (92% O, by kinetic energy). The harvesting figure e₃₁,f²/ε is up to 3.1 GPa, with the normal along the lattice's [1 −1 0].", "In size, the largest longitudinal d is 4.5 pC/N, along the lattice's [1 −1 0]. The largest voltage coefficient g of a plate with electrodes on its faces, which is d over the free crystal's permittivity, both along its normal, is 12.6 mV m/N, along the lattice's [1 −1 0]. The largest shear coefficient of any cut is 13.6 pC/N in size, with the field along (x, y, z) = (−0.95, 0.00, 0.31), and the shear in the plane normal to the field. The crystal isn't polar, so an equal pressure on all sides gives no polarisation.", "The remaining notes are on the crystal's structure and ground state.", "Without spin–orbit coupling, a wide gap in r²SCAN of an oxide of Bi is typically within about 10% of the measured edge of absorption."]}, "run_times": {"this_property": ["r²SCAN DFPT Γ-point phonons, permittivity and Born charges with their ground state (9 atoms, 150 k-points, further k-points of its own for the field's response): 44 s on 16 vCPUs (Intel Xeon).", "r²SCAN DFPT Γ-point phonons with their ground state (9 atoms, 576 k-points): 75 s on 16 vCPUs (Intel Xeon).", "r²SCAN single point with Berry-phase polarisation, 5 runs (9 atoms, 5×5×5 k-mesh): 6 to 10 s each on 4 vCPUs, summing to 40 s.", "Together these used 34 vCPU-minutes."]}}